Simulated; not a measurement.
{"formula": "LaRhPt2", "space_group": "R-3m", "property": "optical response and colour of a metal", "method": {"name": "r²SCAN", "program": "dft", "known_error": "In our tests on 21 metals, its reflectance near 633 nm missed the measured one by 4 percentage points in the median, but by 19 to 28 in copper, TiN and AuAl₂, and in an earlier test by 38 in VN."}, "notes": ["The spectrum is that of independent particles, without local fields or spin–orbit coupling. The free electrons' damping isn't calculated, but taken as 0.1 eV. The transitions between bands are smeared by 0.1 eV, and their lifetimes, which would smooth peaks and dips, are left out.", "A reflectance is a flat surface's at normal incidence, and the colour is that of its mirror reflection in daylight. They and ε are means over polarisations. The film is free-standing and has that mean ε, and the sunlight is AM1.5G. The sphere is far smaller than the wavelength, and a value for a range is a mean over photon energy.", "r²SCAN misplaces the f levels of La, so the transitions from or to them are unreliable.", "The lowest plasmon is taken as the first energy at which ε₁ rises through zero with an ε₂ under 2, or under 5 if that zero is sharp. The strongest peak of energy loss can lie far higher. Over 8 eV ε₁ often grazes zero, so the plasmon can be many eV wide, and another zero could have counted. Its energy hasn't been tested against measurement."], "structure": {"cell": {"a": 5.41, "c": 26.794}, "sites": [["La", "3a", 0, 0, 0], ["La", "6c", 0, 0, 0.1403], ["Rh", "3b", 0, 0, 0.5], ["Rh", "6c", 0, 0, 0.3323], ["Pt", "18h", 0.1658, 0.8342, 0.2511]], "relaxed_in": "r²SCAN", "starting_structure": "a calculated one from the Open Quantum Materials Database"}, "values": {"unscreened_plasma_energy_of_free_electrons_eV": 2.92, "least_unscreened_plasma_energy_over_polarisations_eV": 2.71, "polarisation_of_plasmon_and_onset": "across c", "lowest_plasmon_eV": 10.76, "interband_onset_eV": null, "reflectance_percent": {"450 nm": 58, "550 nm": 60, "633 nm": 63, "650 nm": 63}, "permittivity_at_633_nm": {"ε1": -4.9, "ε2": 27}, "interband_ε2": {"0.5 eV": 96, "0.75 eV": 45, "1 eV": 38, "1.25 eV": 43, "1.5 eV": 42, "2 eV": 26, "3 eV": 15, "5 eV": 7.5}, "plasmonic_quality_−ε1/ε2_at_633_nm": 0.18, "colour_CIELAB": {"L*": 82, "a*": 1, "b*": 3, "C*": 3}, "sunlight_absorbed_by_an_opaque_piece_percent": 37, "daylight_through_a_10_nm_film_percent": 18, "width_of_hyperbolic_range_eV": 0.0, "absorption_of_a_small_sphere_in_water_um2_per_um3": {"400 to 700 nm": 13, "700 to 1350 nm": 3.6}, "mean_interband_ε2_from_800_to_2500_nm": 48}, "ground_state": {"method": "r²SCAN", "program": "dft", "energy_above_hull_meV_per_atom": 16, "magnetic_order": "none"}, "notes_on_the_results": {"notes": ["The free electrons' plasma energy is 2.92 eV (3.0 across c and 2.7 along c). The plasmon is given for light polarised across c, where the crystal conducts best. That polarisation's ε₁ first rises through zero at 0.98 eV, but with an ε₂ of 30 that is too damped to count as a plasmon. The lowest zero that is sharp, or has little loss, is the plasmon at 10.76 eV.", "For light polarised across c, the ε₂ of the transitions between bands is already over 1 at 0.3 eV, the lowest energy that is looked at, so no onset is given. A clear window, in which it stays under 1 just above the plasmon, is looked for only where the plasmon lies under 5 eV.", "At 633 nm, by axis, ε is 0.86 + 29i across c and −16 + 23i along c. Depending on the polarisation, it reflects 59% across c and 71% along c, a contrast of 13 points by the unrounded values.", "The absorption of a small sphere of it in water has no strong, clear peak between 0.5 and 5 eV, but rises to 69 μm² per μm³ by 5 eV. The sphere's plasmon needs ε₁ near −3.5 and a small ε₂.", "From 1.35 eV to 2.09 eV, ε₁ is negative for one polarisation and positive for another, and that is the widest of several such stretches. But to count as hyperbolic it has to be larger in size than ε₂ in both, and no such range is 0.05 eV wide. Within that stretch it comes nearest at 1.44 eV, where ε is 6.5 + 35i across c and −13 + 64i along c."]}, "run_times": {"this_property": ["r²SCAN single point with independent-particle optics (12 atoms, 256 k-points, 244 bands, k·p interpolation between the k-points): 3.0 min on 4 vCPUs (AMD EPYC)."]}}